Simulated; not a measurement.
{"formula": "VTe", "space_group": "P4/nmm", "property": "phonon spectrum", "method": {"name": "harmonic phonons by finite displacements in r²SCAN+rVV10", "program": "The DFT code for the forces and phonopy 4.13 for the dynamical matrices, with our own scripts for the force constants, their interpolation and the sums", "known_error": "In our tests of r²SCAN on magnetic insulators, mostly with a U, the highest optical frequency at Γ, without any longitudinal shift, was typically 1% from the measured one and at worst 35% (17 crystals), and the entropy, which lacks the spins' part, up to 22% too low (4). Those tests had phonopy's usual interpolation, and not this one, which hasn't been tested against measurement. It's least sure for the softest sound waves, which it can make too stiff or too soft, and so for the displacements, above all in layers, chains or molecules."}, "notes": ["The force constants are from frozen waves at 6 distinct wavevectors, on a superlattice that is at least 7 Å across. The softest waves were calculated again with more k-points.", "Its magnetic state has less symmetry than its space group, as has any distortion that comes with it, which can split modes, and where it makes two kinds of one named point, the softer is listed.", "The band gap in r²SCAN+rVV10 is too small for Born charges, so the LO–TO splitting is left out near Γ, and the top of each band of modes may be too low. So may the highest frequency, and any gap between the bands may be too wide or not be real.", "The sums over the modes are given whether or not the crystal survives to each temperature, and leave out anharmonicity, thermal expansion and the spins' part.", "An instability between the calculated wavevectors could be missed, as could a weak one to a uniform strain.", "The Debye temperature is that of a Debye spectrum with the same mean frequency, and can lie far from the usual one, which rests on the sound waves.", "The values leave out spin–orbit coupling.", "The remaining notes are on the crystal's structure and ground state.", "r²SCAN+rVV10 can choose the wrong magnetic order, or give one to a crystal that really has none."], "caution": "Some of these results are doubtful; see the notes after them.", "structure": {"origin_choice": 2, "cell": {"a": 3.893, "c": 6.714}, "sites": [["V", "2a", 0.75, 0.25, 0], ["Te", "2c", 0.25, 0.25, 0.2773]], "relaxed_in": "r²SCAN+rVV10", "starting_structure": "a calculated one from the Alexandria database"}, "values": {"has_imaginary_modes": false, "highest_frequency_cm-1": 304, "optical_frequencies_at_gamma_cm-1": [91, 94, 155, 202, 210, 261, 264, 293, 299], "frequencies_at_zone_boundary_cm-1": {"Z": [26, 27, 39, 88, 91, 151, 202, 210, 261, 262, 293, 298], "R": [64, 64, 73, 73, 124, 124, 224, 224, 262, 262, 283, 283], "X": [69, 69, 76, 76, 120, 120, 224, 224, 262, 262, 283, 283], "M": [79, 88, 92, 114, 114, 131, 140, 195, 246, 279, 284, 301], "A": [85, 92, 92, 111, 115, 129, 139, 195, 246, 280, 284, 300]}, "dispersion_cm-1": {"(ζ, 0, 0)": {"ζ = 0": [0, 0, 0, 91, 94, 155, 202, 210, 261, 264, 293, 299], "ζ = 1/8*": [20, 25, 34, 90, 97, 150, 207, 212, 258, 266, 292, 296], "ζ = 1/4*": [43, 45, 60, 86, 105, 140, 211, 224, 249, 270, 287, 292], "ζ = 3/8*": [60, 62, 74, 80, 112, 129, 215, 236, 243, 276, 277, 288], "ζ = 1/2": [69, 69, 76, 76, 120, 120, 224, 224, 262, 262, 283, 283]}, "(ζ, ζ, 0)": {"ζ = 0": [0, 0, 0, 91, 94, 155, 202, 210, 261, 264, 293, 299], "ζ = 1/8*": [28, 30, 39, 93, 99, 148, 198, 218, 254, 266, 290, 301], "ζ = 1/4*": [50, 59, 70, 99, 107, 137, 184, 232, 233, 272, 287, 304], "ζ = 3/8*": [66, 81, 87, 109, 112, 132, 158, 208, 243, 277, 284, 303], "ζ = 1/2": [79, 88, 92, 114, 114, 131, 140, 195, 246, 279, 284, 301]}, "(0, 0, ζ)": {"ζ = 0": [0, 0, 0, 91, 94, 155, 202, 210, 261, 264, 293, 299], "ζ = 1/8*": [10, 11, 14, 90, 94, 154, 202, 210, 261, 264, 293, 298], "ζ = 1/4*": [19, 20, 27, 89, 93, 153, 202, 210, 261, 263, 293, 298], "ζ = 3/8*": [24, 25, 36, 88, 92, 151, 202, 210, 261, 262, 293, 298], "ζ = 1/2": [26, 27, 39, 88, 91, 151, 202, 210, 261, 262, 293, 298]}}, "density_of_states": {"bin_width_cm-1": 20, "percent_of_modes": [0, 3, 7, 12, 12, 8, 7, 2, 1, 2, 8, 6, 8, 9, 14, 1]}, "mean_frequency_cm-1": 170, "mean_frequency_by_element_cm-1": {"V": 226, "Te": 114}, "debye_temperature_of_the_mean_frequency_K": 326, "widest_gap_cm-1": 0, "zero_point_energy_meV_per_atom": 31.6, "vibrational_free_energy_meV_per_atom": {"50 K": 31, "100 K": 26, "200 K": 5, "298 K": -26, "600 K": -165, "1000 K": -409}, "vibrational_entropy_J_per_K_mol_atoms": {"50 K": 5.0, "100 K": 13.1, "200 K": 26.1, "298 K": 35.1, "600 K": 51.9, "1000 K": 64.5}, "isochoric_heat_capacity_J_per_K_mol_atoms": {"50 K": 8.2, "100 K": 15.5, "200 K": 21.5, "298 K": 23.3, "600 K": 24.5, "1000 K": 24.8}, "isochoric_specific_heat_at_298_K_J_per_g_K": 0.261, "mean_on_site_force_constant_N_per_m": {"V": 169, "Te": 130}, "rms_displacement_along_one_axis_at_298_K_Å": {"V": 0.097, "Te": 0.103}, "rms_displacement_along_one_axis_at_0_K_Å": {"V": 0.044, "Te": 0.039}, "rms_displacement_by_axis_at_298_K_Å": {"V": {"c": 0.101, "perpendicular to c": 0.095}, "Te": {"c": 0.1, "perpendicular to c": 0.105}}}, "ground_state": {"method": "r²SCAN+rVV10", "program": "dft", "energy_above_hull_meV_per_atom": 307, "magnetic_order": "antiferromagnetic"}, "notes_on_the_results": {"notes": ["For the interpolation, each force constant is shared among its pair's periodic images, with weights that fall as the seventh power of their distance, and the shares are then adjusted to meet Born and Huang's conditions of rotational invariance and zero stress. That leaves the modes at the superlattice's own wavevectors as they were calculated.", "With so small a gap the electrons are smeared by 0.15 eV, as a metal's are, which can put some of them across it.", "The zone's boundary is listed only where a wave doubles the cell. The softest mode there has 71% of its kinetic energy on Te and 29% on V, and moves the atoms mostly perpendicular to c.", "The spectrum has no gap wider than 6 cm⁻¹.", "The displacements are rough, since they rest on long waves that slide layers, chains or molecules past one another.", "The forces are those of its calculated antiferromagnetic order at 0 K.", "The dispersion's lines are in the reciprocal axes of the conventional cell, and run from Γ up to the wave that doubles the primitive cell. A point with * is interpolated, which is least sure for the lowest branches, and can make a real mode imaginary, or an imaginary one real. On a superlattice under 10 Å across, a low mode with * can be off by half or more, as one was in our test of HfVGe. The moments make some equivalent directions unlike. Each line is only one of those, and its indices don't say which. Without the LO–TO splitting, its longitudinal modes may be too low at ζ = 0, and any interpolated point is less sure.", "The remaining notes are on the crystal's structure and ground state.", "The crystal's relaxation began in space group Pmmn with 4 atoms in the primitive cell, and ended within 0.03 Å of the higher symmetry of space group P4/nmm.", "The crystal lies 307 meV per atom above another structure of this formula, in space group P6_3/mmc.", "In its magnetic order, a distortion strains the crystal by up to 0.7%, which is averaged out in the structure that is given.", "Calculated moments can open a gap as narrow as this crystal's in one that is really a metal, as r²SCAN's do in TaSe₂, though a real gap may also be wider."]}, "run_times": {"this_property": ["r²SCAN+rVV10 single point, 19 runs (spin-polarised): from 37 s (8 atoms, 1,728 k-points) to 2.5 min (16 atoms, 384 k-points) on 16 vCPUs (AMD EPYC), summing to 37 min.", "r²SCAN+rVV10 single point, 2 runs (16 atoms, 864 k-points, spin-polarised): 2.5 to 2.8 min each on 32 vCPUs (AMD EPYC).", "phonopy, phonon spectrum and thermal properties from given force constants (4 atoms): 2 s on 4 vCPUs (Intel Xeon).", "phonopy, phonon spectrum and thermal properties from given force constants (4 atoms): 1 s on 1 vCPU (Intel Xeon).", "phonopy, phonon density of states from given force constants (4 atoms): 1 s on 1 vCPU (Intel Xeon).", "phonopy, phonon dispersion from given force constants (4 atoms): 1 s on 1 vCPU (Intel Xeon).", "Together these used 13 vCPU-hours."]}}